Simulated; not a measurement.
{"material": "amorphous Pr₀.₇Al₀.₃O₁.₅ on GaN", "family": "amorphous insulators on GaN and silicon carbide", "design": {"channel": "GaN", "host": "Pr", "guest": "Al", "share": 0.3, "nitrogen": 0}, "what": "one periodic stack of amorphous Pr₀.₇Al₀.₃O₁.₅ and GaN(0001), with two interfaces", "formula": "Al12Ga120Pr28H18N120O69", "method": "Quenched from the melt with the learned potential PET-MAD, and partly relaxed in r²SCAN (our DFT code) with the channel's inner planes held. The barriers use this stack's line-up, HSE06 edges for the channel, and dielectric-dependent PBE0 edges for the vibrating glass. The channel is two mirrored halves, whose backs are capped with hydrogen and face each other across a gap.", "check_against_measurements": {"summary": "Barriers for holes were compared with 18 photoemission values from three groups, mostly of simple oxides on GaN. A change of insulator within one group's values was 0.63 eV off, against 1.03 eV for predicting no change, but among the metal oxides alone it was hardly better than predicting no change. Barriers for electrons failed the same check (1.6 eV off, no better than no change), and oxynitrides, the interface's own dipole and the other properties are unchecked.", "properties": {"barrier for holes": {"bar": "missed, with an error in a change of 0.63 eV, where 0.5 was allowed and predicting no change gives 1.03", "least_change_taken_as_resolved": "0.65 eV"}}, "failed": {"barrier for electrons": "an error in a change of 1.63 eV, against a bar of 0.50 and 1.60 for predicting no change"}}, "known_limit": "Against 12 measured cases on GaN and SiC, ten of this method's conduction edges were within about 0.8 eV, as often high as low. MgO's was about 3 eV too low, and that of an oxide of Al and Ti 1.5 eV too high. So a change in the barrier for electrons between insulators was no better than predicting none. Where our DFT code holds a lanthanide's 4f shell in the core, it uses pslibrary's PAW files with an added f projector. That projector was set by agreement with VASP, so a repeat in VASP isn't wholly independent.", "caveats": ["The learned potential treated Pr as La. DFT has Pr with its 4f shell in the core, so the edges leave out any 4f levels.", "By our own rule, a cell is partly crystallised if its cations' strongest Bragg peak is over half a perfect crystal's. Glassy ones have 0.15 to 0.4 of it, and some lie between.", "The hybrid's gaps of these glasses can miss those of real films by about 2 eV either way. Silica's is 9.9 eV against a measured 8.9 (Afanas'ev and Stesmans, 2000), and MgO's barriers on GaN are 2.3 eV for holes and 0.1 for electrons, against a measured 1.2 and 2.8 (Supardan and colleagues, 2019)."], "quench_ps": 13.8, "partly_crystallised": false, "strongest_bragg_peak_of_the_cations": 0.208, "barriers_ev": {"electrons": 1.288, "holes": 0.901}, "r2scan_gap_at_one_k_point_ev": 2.38, "largest_force_left_ev_angstrom": 0.025, "structure_from_learned_potential": {"lattice_angstrom": [[9.567, 5.524, 0.0], [-9.567, 5.524, 0.0], [0.0, 0.0, 46.487]], "sites_fractional": [["Ga", 0.9973, 0.4972, 0.6049], ["Ga", 0.16, 0.8274, 0.6018], ["Ga", 0.9938, 0.9933, 0.6036], ["Ga", 0.1711, 0.3363, 0.6049], ["Ga", 0.3322, 0.6664, 0.603], ["Ga", 0.3267, 0.1637, 0.6005], ["Ga", 0.5015, 0.5065, 0.6031], ["Ga", 0.6682, 0.838, 0.6007], ["Ga", 0.4951, 0.9994, 0.6032], ["Ga", 0.6578, 0.3317, 0.606], ["Ga", 0.833, 0.664, 0.6006], ["Ga", 0.8298, 0.1674, 0.605], ["N", 0.1634, 0.6628, 0.5899], ["N", 0.3286, 0.9949, 0.5893], ["N", 0.1599, 0.1651, 0.5897], ["N", 0.3333, 0.5017, 0.5896], ["N", 0.4969, 0.8348, 0.5892], ["N", 0.4954, 0.3346, 0.5899], ["N", 0.6683, 0.6697, 0.5888], ["N", 0.8335, 0.0052, 0.5891], ["N", 0.6617, 0.1661, 0.5912], ["N", 0.8286, 0.4923, 0.59], ["N", 0.999, 0.832, 0.5883], ["N", 0.0007, 0.3333, 0.5913], ["Ga", 0.166, 0.6656, 0.5476], ["Ga", 0.333, 0.999, 0.5471], ["Ga", 0.165, 0.1667, 0.5477], ["Ga", 0.3331, 0.4997, 0.5476], ["Ga", 0.4993, 0.8336, 0.5473], ["Ga", 0.5005, 0.3341, 0.5478], ["Ga", 0.6666, 0.6668, 0.547], ["Ga", 0.8341, 0.0016, 0.5475], ["Ga", 0.6665, 0.167, 0.5484], ["Ga", 0.8328, 0.4979, 0.5479], ["Ga", 0.0002, 0.8339, 0.5468], ["Ga", 0.0003, 0.3333, 0.5486], ["N", 0.0, 0.5, 0.5339], ["N", 0.1667, 0.8333, 0.5339], ["N", 0.0, 0.0, 0.5339], ["N", 0.1667, 0.3333, 0.5339], ["N", 0.3333, 0.6667, 0.5339], ["N", 0.3333, 0.1667, 0.5339], ["N", 0.5, 0.5, 0.5339], ["N", 0.6667, 0.8333, 0.5339], ["N", 0.5, 0.0, 0.5339], ["N", 0.6667, 0.3333, 0.5339], ["N", 0.8333, 0.6667, 0.5339], ["N", 0.8333, 0.1667, 0.5339], ["Ga", 0.0, 0.5, 0.4918], ["Ga", 0.1667, 0.8333, 0.4918], ["Ga", 0.0, 0.0, 0.4918], ["Ga", 0.1667, 0.3333, 0.4918], ["Ga", 0.3333, 0.6667, 0.4918], ["Ga", 0.3333, 0.1667, 0.4918], ["Ga", 0.5, 0.5, 0.4918], ["Ga", 0.6667, 0.8333, 0.4918], ["Ga", 0.5, 0.0, 0.4918], ["Ga", 0.6667, 0.3333, 0.4918], ["Ga", 0.8333, 0.6667, 0.4918], ["Ga", 0.8333, 0.1667, 0.4918], ["N", 0.1667, 0.6667, 0.478], ["N", 0.3333, 1.0, 0.478], ["N", 0.1667, 0.1667, 0.478], ["N", 0.3333, 0.5, 0.478], ["N", 0.5, 0.8333, 0.478], ["N", 0.5, 0.3333, 0.478], ["N", 0.6667, 0.6667, 0.478], ["N", 0.8333, 1.0, 0.478], ["N", 0.6667, 0.1667, 0.478], ["N", 0.8333, 0.5, 0.478], ["N", 0.0, 0.8333, 0.478], ["N", 1.0, 0.3333, 0.478], ["Ga", 0.1667, 0.6667, 0.4359], ["Ga", 0.3333, 1.0, 0.4359], ["Ga", 0.1667, 0.1667, 0.4359], ["Ga", 0.3333, 0.5, 0.4359], ["Ga", 0.5, 0.8333, 0.4359], ["Ga", 0.5, 0.3333, 0.4359], ["Ga", 0.6667, 0.6667, 0.4359], ["Ga", 0.8333, 1.0, 0.4359], ["Ga", 0.6667, 0.1667, 0.4359], ["Ga", 0.8333, 0.5, 0.4359], ["Ga", 0.0, 0.8333, 0.4359], ["Ga", 1.0, 0.3333, 0.4359], ["N", 0.0, 0.5, 0.4222], ["N", 0.1667, 0.8333, 0.4222], ["N", 0.0, 0.0, 0.4222], ["N", 0.1667, 0.3333, 0.4222], ["N", 0.3333, 0.6667, 0.4222], ["N", 0.3333, 0.1667, 0.4222], ["N", 0.5, 0.5, 0.4222], ["N", 0.6667, 0.8333, 0.4222], ["N", 0.5, 0.0, 0.4222], ["N", 0.6667, 0.3333, 0.4222], ["N", 0.8333, 0.6667, 0.4222], ["N", 0.8333, 0.1667, 0.4222], ["Ga", 0.0, 0.5, 0.3801], ["Ga", 0.1667, 0.8333, 0.3801], ["Ga", 0.0, 0.0, 0.3801], ["Ga", 0.1667, 0.3333, 0.3801], ["Ga", 0.3333, 0.6667, 0.3801], ["Ga", 0.3333, 0.1667, 0.3801], ["Ga", 0.5, 0.5, 0.3801], ["Ga", 0.6667, 0.8333, 0.3801], ["Ga", 0.5, 0.0, 0.3801], ["Ga", 0.6667, 0.3333, 0.3801], ["Ga", 0.8333, 0.6667, 0.3801], ["Ga", 0.8333, 0.1667, 0.3801], ["N", 0.1667, 0.6667, 0.3663], ["N", 0.3333, 1.0, 0.3663], ["N", 0.1667, 0.1667, 0.3663], ["N", 0.3333, 0.5, 0.3663], ["N", 0.5, 0.8333, 0.3663], ["N", 0.5, 0.3333, 0.3663], ["N", 0.6667, 0.6667, 0.3663], ["N", 0.8333, 1.0, 0.3663], ["N", 0.6667, 0.1667, 0.3663], ["N", 0.8333, 0.5, 0.3663], ["N", 0.0, 0.8333, 0.3663], ["N", 1.0, 0.3333, 0.3663], ["H", 0.3333, 1.0, 0.3444], ["H", 0.1667, 0.1667, 0.3444], ["H", 0.3333, 0.5, 0.3444], ["H", 0.5, 0.8333, 0.3444], ["H", 0.6667, 0.6667, 0.3444], ["H", 0.6667, 0.1667, 0.3444], ["H", 0.8333, 0.5, 0.3444], ["H", 0.0, 0.8333, 0.3444], ["H", 1.0, 0.3333, 0.3444], ["Ga", 0.0018, 0.4992, 0.0014], ["Ga", 0.1637, 0.8286, 0.9972], ["Ga", 0.0016, 0.9947, 0.0018], ["Ga", 0.166, 0.3271, 0.0003], ["Ga", 0.3318, 0.6626, 0.0039], ["Ga", 0.3344, 0.162, 0.996], ["Ga", 0.4948, 0.4903, 0.0016], ["Ga", 0.6684, 0.8291, 0.0018], ["Ga", 0.5043, 0.9977, 0.001], ["Ga", 0.669, 0.3331, 0.998], ["Ga", 0.8332, 0.6649, 0.0023], ["Ga", 0.8377, 0.1626, 0.9998], ["N", 0.1662, 0.6669, 0.0145], ["N", 0.3339, 0.9957, 0.0119], ["N", 0.1709, 0.1632, 0.0135], ["N", 0.3303, 0.4933, 0.0146], ["N", 0.503, 0.831, 0.0149], ["N", 0.5003, 0.3255, 0.013], ["N", 0.6643, 0.661, 0.0143], ["N", 0.8329, 0.995, 0.0145], ["N", 0.6711, 0.1673, 0.0124], ["N", 0.8324, 0.4975, 0.014], ["N", 0.0001, 0.8284, 0.0143], ["N", 0.001, 0.3311, 0.0139], ["Ga", 0.1661, 0.6676, 0.0562], ["Ga", 0.3327, 0.9997, 0.0547], ["Ga", 0.1685, 0.1667, 0.0556], ["Ga", 0.3327, 0.4984, 0.0565], ["Ga", 0.5008, 0.8337, 0.0567], ["Ga", 0.4998, 0.3309, 0.0553], ["Ga", 0.6663, 0.6659, 0.0565], ["Ga", 0.8334, 0.9998, 0.0564], ["Ga", 0.6677, 0.1675, 0.0553], ["Ga", 0.8327, 0.499, 0.0561], ["Ga", 0.0009, 0.8328, 0.0562], ["Ga", 0.0004, 0.333, 0.0559], ["N", 0.0, 0.5, 0.0696], ["N", 0.1667, 0.8333, 0.0696], ["N", 0.0, 0.0, 0.0696], ["N", 0.1667, 0.3333, 0.0696], ["N", 0.3333, 0.6667, 0.0696], ["N", 0.3333, 0.1667, 0.0696], ["N", 0.5, 0.5, 0.0696], ["N", 0.6667, 0.8333, 0.0696], ["N", 0.5, 0.0, 0.0696], ["N", 0.6667, 0.3333, 0.0696], ["N", 0.8333, 0.6667, 0.0696], ["N", 0.8333, 0.1667, 0.0696], ["Ga", 0.0, 0.5, 0.1117], ["Ga", 0.1667, 0.8333, 0.1117], ["Ga", 0.0, 0.0, 0.1117], ["Ga", 0.1667, 0.3333, 0.1117], ["Ga", 0.3333, 0.6667, 0.1117], ["Ga", 0.3333, 0.1667, 0.1117], ["Ga", 0.5, 0.5, 0.1117], ["Ga", 0.6667, 0.8333, 0.1117], ["Ga", 0.5, 0.0, 0.1117], ["Ga", 0.6667, 0.3333, 0.1117], ["Ga", 0.8333, 0.6667, 0.1117], ["Ga", 0.8333, 0.1667, 0.1117], ["N", 0.1667, 0.6667, 0.1255], ["N", 0.3333, 1.0, 0.1255], ["N", 0.1667, 0.1667, 0.1255], ["N", 0.3333, 0.5, 0.1255], ["N", 0.5, 0.8333, 0.1255], ["N", 0.5, 0.3333, 0.1255], ["N", 0.6667, 0.6667, 0.1255], ["N", 0.8333, 1.0, 0.1255], ["N", 0.6667, 0.1667, 0.1255], ["N", 0.8333, 0.5, 0.1255], ["N", 0.0, 0.8333, 0.1255], ["N", 1.0, 0.3333, 0.1255], ["Ga", 0.1667, 0.6667, 0.1676], ["Ga", 0.3333, 1.0, 0.1676], ["Ga", 0.1667, 0.1667, 0.1676], ["Ga", 0.3333, 0.5, 0.1676], ["Ga", 0.5, 0.8333, 0.1676], ["Ga", 0.5, 0.3333, 0.1676], ["Ga", 0.6667, 0.6667, 0.1676], ["Ga", 0.8333, 1.0, 0.1676], ["Ga", 0.6667, 0.1667, 0.1676], ["Ga", 0.8333, 0.5, 0.1676], ["Ga", 0.0, 0.8333, 0.1676], ["Ga", 1.0, 0.3333, 0.1676], ["N", 0.0, 0.5, 0.1814], ["N", 0.1667, 0.8333, 0.1814], ["N", 0.0, 0.0, 0.1814], ["N", 0.1667, 0.3333, 0.1814], ["N", 0.3333, 0.6667, 0.1814], ["N", 0.3333, 0.1667, 0.1814], ["N", 0.5, 0.5, 0.1814], ["N", 0.6667, 0.8333, 0.1814], ["N", 0.5, 0.0, 0.1814], ["N", 0.6667, 0.3333, 0.1814], ["N", 0.8333, 0.6667, 0.1814], ["N", 0.8333, 0.1667, 0.1814], ["Ga", 0.0, 0.5, 0.2235], ["Ga", 0.1667, 0.8333, 0.2235], ["Ga", 0.0, 0.0, 0.2235], ["Ga", 0.1667, 0.3333, 0.2235], ["Ga", 0.3333, 0.6667, 0.2235], ["Ga", 0.3333, 0.1667, 0.2235], ["Ga", 0.5, 0.5, 0.2235], ["Ga", 0.6667, 0.8333, 0.2235], ["Ga", 0.5, 0.0, 0.2235], ["Ga", 0.6667, 0.3333, 0.2235], ["Ga", 0.8333, 0.6667, 0.2235], ["Ga", 0.8333, 0.1667, 0.2235], ["N", 0.1667, 0.6667, 0.2372], ["N", 0.3333, 1.0, 0.2372], ["N", 0.1667, 0.1667, 0.2372], ["N", 0.3333, 0.5, 0.2372], ["N", 0.5, 0.8333, 0.2372], ["N", 0.5, 0.3333, 0.2372], ["N", 0.6667, 0.6667, 0.2372], ["N", 0.8333, 1.0, 0.2372], ["N", 0.6667, 0.1667, 0.2372], ["N", 0.8333, 0.5, 0.2372], ["N", 0.0, 0.8333, 0.2372], ["N", 1.0, 0.3333, 0.2372], ["H", 0.3333, 1.0, 0.2592], ["H", 0.1667, 0.1667, 0.2592], ["H", 0.3333, 0.5, 0.2592], ["H", 0.5, 0.8333, 0.2592], ["H", 0.6667, 0.6667, 0.2592], ["H", 0.6667, 0.1667, 0.2592], ["H", 0.8333, 0.5, 0.2592], ["H", 0.0, 0.8333, 0.2592], ["H", 1.0, 0.3333, 0.2592], ["O", 0.9317, 0.6003, 0.7785], ["O", 0.9519, 0.3382, 0.9116], ["Al", 0.1064, 0.2059, 0.8059], ["Pr", 0.2077, 0.5434, 0.6803], ["O", 0.6611, 0.9728, 0.7717], ["Al", 0.2356, 0.0562, 0.8068], ["O", 0.5299, 0.9788, 0.9614], ["Pr", 0.2529, 0.4641, 0.8562], ["O", 0.1896, 0.1337, 0.7776], ["O", 0.4156, 0.1477, 0.8138], ["O", 0.2347, 0.6209, 0.8187], ["Pr", 0.4263, 0.3344, 0.6691], ["O", 0.7803, 0.9366, 0.8222], ["O", 0.5441, 0.8241, 0.691], ["O", 0.9294, 0.6252, 0.6924], ["O", 0.1516, 0.3104, 0.9601], ["O", 0.6296, 0.3196, 0.6453], ["O", 0.5213, 0.3586, 0.7595], ["O", 0.4443, 0.805, 0.9151], ["Pr", 0.5344, 0.7808, 0.8073], ["O", 0.7204, 0.7437, 0.7226], ["O", 0.1243, 0.5647, 0.8785], ["O", 0.3427, 0.6725, 0.9646], ["O", 0.009, 0.522, 0.6454], ["O", 0.6243, 0.5962, 0.9124], ["Al", 0.9935, 0.6677, 0.6573], ["O", 0.7352, 0.1773, 0.8118], ["Al", 0.947, 0.4617, 0.8891], ["Pr", 0.3408, 0.9696, 0.9295], ["Pr", 0.1687, 0.7301, 0.7647], ["O", 0.0456, 0.2803, 0.8352], ["O", 0.9974, 0.3478, 0.6976], ["O", 0.4585, 0.8805, 0.8473], ["Al", 0.8536, 0.5191, 0.9479], ["O", 0.5209, 0.5289, 0.6426], ["O", 0.2411, 0.7079, 0.7164], ["O", 0.0186, 0.8272, 0.7491], ["Pr", 0.437, 0.3406, 0.9192], ["Pr", 0.7427, 0.5776, 0.8719], ["O", 0.2969, 0.4278, 0.9016], ["O", 0.8295, 0.8339, 0.881], ["Pr", 0.5155, 0.4279, 0.8117], ["Pr", 0.7449, 0.9598, 0.7277], ["O", 0.9654, 0.9675, 0.6423], ["Al", 0.2989, 0.9826, 0.6548], ["Al", 0.4954, 0.8099, 0.9506], ["O", 0.3521, 0.6848, 0.6429], ["O", 0.3024, 0.028, 0.691], ["Pr", 0.1814, 0.505, 0.9319], ["Pr", 0.9346, 0.0788, 0.8669], ["Pr", 0.2054, 0.787, 0.852], ["Pr", 0.9882, 0.8621, 0.9219], ["Pr", 0.4313, 0.9384, 0.7122], ["Pr", 0.0749, 0.3037, 0.7393], ["Pr", 0.9082, 0.7888, 0.8036], ["Pr", 0.1712, 0.0351, 0.7336], ["Al", 0.5054, 0.8354, 0.6545], ["O", 0.1145, 0.0781, 0.8293], ["Pr", 0.9103, 0.4367, 0.8151], ["O", 0.6422, 0.7909, 0.9599], ["Al", 0.2425, 0.5207, 0.7904], ["O", 0.3098, 0.1308, 0.6394], ["O", 0.7204, 0.0565, 0.8841], ["O", 0.7047, 0.3578, 0.9577], ["O", 0.5355, 0.3723, 0.8622], ["O", 0.0891, 0.4704, 0.7713], ["O", 0.1954, 0.346, 0.6449], ["O", 0.9581, 0.1543, 0.7815], ["O", 0.2851, 0.3967, 0.7106], ["O", 0.8888, 0.5603, 0.9108], ["O", 0.9994, 0.5184, 0.9621], ["Al", 0.0131, 0.148, 0.947], ["O", 0.2636, 0.3802, 0.8013], ["O", 0.6043, 0.484, 0.6992], ["O", 0.1473, 0.8357, 0.958], ["O", 0.1747, 0.8938, 0.893], ["O", 0.8114, 0.6521, 0.9603], ["O", 0.8133, 0.3848, 0.8639], ["O", 0.8519, 0.663, 0.6397], ["O", 0.6851, 0.3769, 0.8079], ["O", 0.4556, 0.9672, 0.6463], ["O", 0.6684, 0.134, 0.7162], ["Pr", 0.4942, 0.5315, 0.7396], ["O", 0.6554, 0.8487, 0.6398], ["Pr", 0.5864, 0.1797, 0.8542], ["Pr", 0.7083, 0.7005, 0.6696], ["O", 0.1525, 0.8203, 0.6441], ["O", 0.8341, 0.1864, 0.645], ["O", 0.9371, 0.6622, 0.8389], ["O", 0.3856, 0.635, 0.7693], ["Pr", 0.7232, 0.1766, 0.9264], ["Al", 0.6467, 0.6375, 0.9485], ["Al", 0.7938, 0.0686, 0.7987], ["O", 0.5018, 0.4901, 0.9622], ["O", 0.5188, 0.1672, 0.904], ["O", 0.3507, 0.1631, 0.9563], ["O", 0.5021, 0.6185, 0.8433], ["O", 0.985, 0.0797, 0.716], ["Pr", 0.5901, 0.8133, 0.8796], ["O", 0.6666, 0.6522, 0.7873], ["Pr", 0.8245, 0.6114, 0.7354], ["O", 0.028, 0.0985, 0.912], ["Pr", 0.0078, 0.1541, 0.6661], ["Pr", 0.5693, 0.1841, 0.7743], ["Pr", 0.7836, 0.3162, 0.6775], ["O", 0.9976, 0.9956, 0.9628], ["O", 0.168, 0.8739, 0.8063], ["O", 0.3489, 0.9833, 0.7537], ["O", 0.8609, 0.1476, 0.9606]]}, "structure_after_r2scan": {"lattice_angstrom": [[9.567, 5.524, 0.0], [-9.567, 5.524, 0.0], [0.0, 0.0, 46.487]], "sites_fractional": [["Ga", 0.9995, 0.4997, 0.6052], ["Ga", 0.1614, 0.8301, 0.6026], ["Ga", 0.9936, 0.9948, 0.6048], ["Ga", 0.174, 0.3387, 0.6052], ["Ga", 0.3336, 0.6688, 0.6039], ["Ga", 0.3278, 0.1666, 0.6012], ["Ga", 0.5034, 0.5096, 0.6032], ["Ga", 0.6685, 0.84, 0.6013], ["Ga", 0.4957, 0.0012, 0.6036], ["Ga", 0.6583, 0.3337, 0.6068], ["Ga", 0.8342, 0.6661, 0.6014], ["Ga", 0.8305, 0.1701, 0.6054], ["N", 0.1654, 0.666, 0.5902], ["N", 0.3294, 0.9974, 0.5896], ["N", 0.1603, 0.1662, 0.59], ["N", 0.3349, 0.5048, 0.5897], ["N", 0.4973, 0.8366, 0.5894], ["N", 0.4964, 0.337, 0.59], ["N", 0.6706, 0.6727, 0.5889], ["N", 0.834, 0.0071, 0.5895], ["N", 0.6622, 0.1681, 0.5914], ["N", 0.8301, 0.4946, 0.5904], ["N", 0.0002, 0.8343, 0.5888], ["N", 0.0027, 0.3356, 0.5915], ["Ga", 0.1663, 0.6661, 0.548], ["Ga", 0.333, 0.9992, 0.5474], ["Ga", 0.1648, 0.1666, 0.5481], ["Ga", 0.3332, 0.5002, 0.5479], ["Ga", 0.4992, 0.8338, 0.5475], ["Ga", 0.5006, 0.3344, 0.548], ["Ga", 0.6671, 0.6673, 0.5472], ["Ga", 0.8343, 0.0019, 0.5479], ["Ga", 0.6665, 0.1672, 0.5486], ["Ga", 0.8328, 0.4982, 0.5483], ["Ga", 0.0003, 0.8343, 0.5473], ["Ga", 0.0007, 0.3336, 0.5488], ["N", 0.0, 0.5, 0.5339], ["N", 0.1667, 0.8333, 0.5339], ["N", 0.0, 0.0, 0.5339], ["N", 0.1667, 0.3333, 0.5339], ["N", 0.3333, 0.6667, 0.5339], ["N", 0.3333, 0.1667, 0.5339], ["N", 0.5, 0.5, 0.5339], ["N", 0.6667, 0.8333, 0.5339], ["N", 0.5, 0.0, 0.5339], ["N", 0.6667, 0.3333, 0.5339], ["N", 0.8333, 0.6667, 0.5339], ["N", 0.8333, 0.1667, 0.5339], ["Ga", 0.0, 0.5, 0.4918], ["Ga", 0.1667, 0.8333, 0.4918], ["Ga", 0.0, 0.0, 0.4918], ["Ga", 0.1667, 0.3333, 0.4918], ["Ga", 0.3333, 0.6667, 0.4918], ["Ga", 0.3333, 0.1667, 0.4918], ["Ga", 0.5, 0.5, 0.4918], ["Ga", 0.6667, 0.8333, 0.4918], ["Ga", 0.5, 0.0, 0.4918], ["Ga", 0.6667, 0.3333, 0.4918], ["Ga", 0.8333, 0.6667, 0.4918], ["Ga", 0.8333, 0.1667, 0.4918], ["N", 0.1667, 0.6667, 0.478], ["N", 0.3333, 1.0, 0.478], ["N", 0.1667, 0.1667, 0.478], ["N", 0.3333, 0.5, 0.478], ["N", 0.5, 0.8333, 0.478], ["N", 0.5, 0.3333, 0.478], ["N", 0.6667, 0.6667, 0.478], ["N", 0.8333, 1.0, 0.478], ["N", 0.6667, 0.1667, 0.478], ["N", 0.8333, 0.5, 0.478], ["N", 0.0, 0.8333, 0.478], ["N", 1.0, 0.3333, 0.478], ["Ga", 0.1667, 0.6667, 0.4359], ["Ga", 0.3333, 1.0, 0.4359], ["Ga", 0.1667, 0.1667, 0.4359], ["Ga", 0.3333, 0.5, 0.4359], ["Ga", 0.5, 0.8333, 0.4359], ["Ga", 0.5, 0.3333, 0.4359], ["Ga", 0.6667, 0.6667, 0.4359], ["Ga", 0.8333, 1.0, 0.4359], ["Ga", 0.6667, 0.1667, 0.4359], ["Ga", 0.8333, 0.5, 0.4359], ["Ga", 0.0, 0.8333, 0.4359], ["Ga", 1.0, 0.3333, 0.4359], ["N", 0.0, 0.5, 0.4222], ["N", 0.1667, 0.8333, 0.4222], ["N", 0.0, 0.0, 0.4222], ["N", 0.1667, 0.3333, 0.4222], ["N", 0.3333, 0.6667, 0.4222], ["N", 0.3333, 0.1667, 0.4222], ["N", 0.5, 0.5, 0.4222], ["N", 0.6667, 0.8333, 0.4222], ["N", 0.5, 0.0, 0.4222], ["N", 0.6667, 0.3333, 0.4222], ["N", 0.8333, 0.6667, 0.4222], ["N", 0.8333, 0.1667, 0.4222], ["Ga", 0.0, 0.5, 0.3801], ["Ga", 0.1667, 0.8333, 0.3801], ["Ga", 0.0, 0.0, 0.3801], ["Ga", 0.1667, 0.3333, 0.3801], ["Ga", 0.3333, 0.6667, 0.3801], ["Ga", 0.3333, 0.1667, 0.3801], ["Ga", 0.5, 0.5, 0.3801], ["Ga", 0.6667, 0.8333, 0.3801], ["Ga", 0.5, 0.0, 0.3801], ["Ga", 0.6667, 0.3333, 0.3801], ["Ga", 0.8333, 0.6667, 0.3801], ["Ga", 0.8333, 0.1667, 0.3801], ["N", 0.1667, 0.6667, 0.3663], ["N", 0.3333, 1.0, 0.3663], ["N", 0.1667, 0.1667, 0.3663], ["N", 0.3333, 0.5, 0.3663], ["N", 0.5, 0.8333, 0.3663], ["N", 0.5, 0.3333, 0.3663], ["N", 0.6667, 0.6667, 0.3663], ["N", 0.8333, 1.0, 0.3663], ["N", 0.6667, 0.1667, 0.3663], ["N", 0.8333, 0.5, 0.3663], ["N", 0.0, 0.8333, 0.3663], ["N", 1.0, 0.3333, 0.3663], ["H", 0.3333, 1.0, 0.3444], ["H", 0.1667, 0.1667, 0.3444], ["H", 0.3333, 0.5, 0.3444], ["H", 0.5, 0.8333, 0.3444], ["H", 0.6667, 0.6667, 0.3444], ["H", 0.6667, 0.1667, 0.3444], ["H", 0.8333, 0.5, 0.3444], ["H", 0.0, 0.8333, 0.3444], ["H", 1.0, 0.3333, 0.3444], ["Ga", 0.0031, 0.5022, 0.001], ["Ga", 0.165, 0.8313, 0.9963], ["Ga", 0.0026, 0.9962, 0.0013], ["Ga", 0.1657, 0.3282, 0.9997], ["Ga", 0.3326, 0.6645, 0.0031], ["Ga", 0.3362, 0.1646, 0.9949], ["Ga", 0.4956, 0.4917, 0.0009], ["Ga", 0.6692, 0.831, 0.0015], ["Ga", 0.5046, 0.9999, 0.0005], ["Ga", 0.671, 0.3355, 0.9972], ["Ga", 0.8343, 0.667, 0.0019], ["Ga", 0.8374, 0.1638, 0.9992], ["N", 0.1681, 0.6697, 0.0143], ["N", 0.3348, 0.9982, 0.0117], ["N", 0.172, 0.1651, 0.0131], ["N", 0.3309, 0.4948, 0.0142], ["N", 0.5039, 0.8329, 0.0146], ["N", 0.502, 0.3276, 0.0126], ["N", 0.6651, 0.6628, 0.0141], ["N", 0.8339, 0.9968, 0.0143], ["N", 0.6717, 0.1692, 0.0122], ["N", 0.8334, 0.4996, 0.0139], ["N", 0.0015, 0.8301, 0.0141], ["N", 0.001, 0.3328, 0.0136], ["Ga", 0.1663, 0.6681, 0.0559], ["Ga", 0.3327, 1.0, 0.0543], ["Ga", 0.1688, 0.167, 0.0551], ["Ga", 0.3326, 0.4985, 0.0561], ["Ga", 0.5008, 0.834, 0.0564], ["Ga", 0.5, 0.331, 0.0548], ["Ga", 0.6664, 0.6661, 0.0562], ["Ga", 0.8335, 0.9999, 0.056], ["Ga", 0.6678, 0.1679, 0.055], ["Ga", 0.8327, 0.4992, 0.0558], ["Ga", 0.001, 0.833, 0.0558], ["Ga", 0.0003, 0.3333, 0.0556], ["N", 0.0, 0.5, 0.0696], ["N", 0.1667, 0.8333, 0.0696], ["N", 0.0, 0.0, 0.0696], ["N", 0.1667, 0.3333, 0.0696], ["N", 0.3333, 0.6667, 0.0696], ["N", 0.3333, 0.1667, 0.0696], ["N", 0.5, 0.5, 0.0696], ["N", 0.6667, 0.8333, 0.0696], ["N", 0.5, 0.0, 0.0696], ["N", 0.6667, 0.3333, 0.0696], ["N", 0.8333, 0.6667, 0.0696], ["N", 0.8333, 0.1667, 0.0696], ["Ga", 0.0, 0.5, 0.1117], ["Ga", 0.1667, 0.8333, 0.1117], ["Ga", 0.0, 0.0, 0.1117], ["Ga", 0.1667, 0.3333, 0.1117], ["Ga", 0.3333, 0.6667, 0.1117], ["Ga", 0.3333, 0.1667, 0.1117], ["Ga", 0.5, 0.5, 0.1117], ["Ga", 0.6667, 0.8333, 0.1117], ["Ga", 0.5, 0.0, 0.1117], ["Ga", 0.6667, 0.3333, 0.1117], ["Ga", 0.8333, 0.6667, 0.1117], ["Ga", 0.8333, 0.1667, 0.1117], ["N", 0.1667, 0.6667, 0.1255], ["N", 0.3333, 1.0, 0.1255], ["N", 0.1667, 0.1667, 0.1255], ["N", 0.3333, 0.5, 0.1255], ["N", 0.5, 0.8333, 0.1255], ["N", 0.5, 0.3333, 0.1255], ["N", 0.6667, 0.6667, 0.1255], ["N", 0.8333, 1.0, 0.1255], ["N", 0.6667, 0.1667, 0.1255], ["N", 0.8333, 0.5, 0.1255], ["N", 0.0, 0.8333, 0.1255], ["N", 1.0, 0.3333, 0.1255], ["Ga", 0.1667, 0.6667, 0.1676], ["Ga", 0.3333, 1.0, 0.1676], ["Ga", 0.1667, 0.1667, 0.1676], ["Ga", 0.3333, 0.5, 0.1676], ["Ga", 0.5, 0.8333, 0.1676], ["Ga", 0.5, 0.3333, 0.1676], ["Ga", 0.6667, 0.6667, 0.1676], ["Ga", 0.8333, 1.0, 0.1676], ["Ga", 0.6667, 0.1667, 0.1676], ["Ga", 0.8333, 0.5, 0.1676], ["Ga", 0.0, 0.8333, 0.1676], ["Ga", 1.0, 0.3333, 0.1676], ["N", 0.0, 0.5, 0.1814], ["N", 0.1667, 0.8333, 0.1814], ["N", 0.0, 0.0, 0.1814], ["N", 0.1667, 0.3333, 0.1814], ["N", 0.3333, 0.6667, 0.1814], ["N", 0.3333, 0.1667, 0.1814], ["N", 0.5, 0.5, 0.1814], ["N", 0.6667, 0.8333, 0.1814], ["N", 0.5, 0.0, 0.1814], ["N", 0.6667, 0.3333, 0.1814], ["N", 0.8333, 0.6667, 0.1814], ["N", 0.8333, 0.1667, 0.1814], ["Ga", 0.0, 0.5, 0.2235], ["Ga", 0.1667, 0.8333, 0.2235], ["Ga", 0.0, 0.0, 0.2235], ["Ga", 0.1667, 0.3333, 0.2235], ["Ga", 0.3333, 0.6667, 0.2235], ["Ga", 0.3333, 0.1667, 0.2235], ["Ga", 0.5, 0.5, 0.2235], ["Ga", 0.6667, 0.8333, 0.2235], ["Ga", 0.5, 0.0, 0.2235], ["Ga", 0.6667, 0.3333, 0.2235], ["Ga", 0.8333, 0.6667, 0.2235], ["Ga", 0.8333, 0.1667, 0.2235], ["N", 0.1667, 0.6667, 0.2372], ["N", 0.3333, 1.0, 0.2372], ["N", 0.1667, 0.1667, 0.2372], ["N", 0.3333, 0.5, 0.2372], ["N", 0.5, 0.8333, 0.2372], ["N", 0.5, 0.3333, 0.2372], ["N", 0.6667, 0.6667, 0.2372], ["N", 0.8333, 1.0, 0.2372], ["N", 0.6667, 0.1667, 0.2372], ["N", 0.8333, 0.5, 0.2372], ["N", 0.0, 0.8333, 0.2372], ["N", 1.0, 0.3333, 0.2372], ["H", 0.3333, 1.0, 0.2592], ["H", 0.1667, 0.1667, 0.2592], ["H", 0.3333, 0.5, 0.2592], ["H", 0.5, 0.8333, 0.2592], ["H", 0.6667, 0.6667, 0.2592], ["H", 0.6667, 0.1667, 0.2592], ["H", 0.8333, 0.5, 0.2592], ["H", 0.0, 0.8333, 0.2592], ["H", 1.0, 0.3333, 0.2592], ["O", 0.9263, 0.6014, 0.7782], ["O", 0.9487, 0.3556, 0.9136], ["Al", 0.1052, 0.2132, 0.8048], ["Pr", 0.2088, 0.5552, 0.6821], ["O", 0.665, 0.981, 0.7698], ["Al", 0.2375, 0.0652, 0.8041], ["O", 0.5285, 0.9822, 0.9608], ["Pr", 0.2496, 0.4729, 0.8557], ["O", 0.198, 0.1499, 0.775], ["O", 0.415, 0.1645, 0.8132], ["O", 0.2073, 0.6164, 0.818], ["Pr", 0.43, 0.3467, 0.6693], ["O", 0.7821, 0.9542, 0.8212], ["O", 0.5494, 0.838, 0.692], ["O", 0.9284, 0.6126, 0.6927], ["O", 0.1456, 0.3113, 0.9597], ["O", 0.6308, 0.3263, 0.6458], ["O", 0.5551, 0.3976, 0.7595], ["O", 0.4492, 0.8146, 0.9145], ["Pr", 0.5427, 0.7926, 0.8058], ["O", 0.7244, 0.7555, 0.7223], ["O", 0.1295, 0.5755, 0.8795], ["O", 0.3437, 0.6751, 0.9639], ["O", 0.0143, 0.5272, 0.6455], ["O", 0.6277, 0.6013, 0.9121], ["Al", 0.995, 0.6695, 0.658], ["O", 0.7402, 0.1967, 0.8078], ["Al", 0.9513, 0.4772, 0.8897], ["Pr", 0.3466, 0.9787, 0.9283], ["Pr", 0.1679, 0.7349, 0.7647], ["O", 0.0455, 0.2832, 0.8347], ["O", 0.0047, 0.3535, 0.698], ["O", 0.4545, 0.879, 0.8452], ["Al", 0.8589, 0.5257, 0.9472], ["O", 0.5255, 0.5379, 0.6423], ["O", 0.246, 0.7247, 0.7163], ["O", 0.0148, 0.8289, 0.7497], ["Pr", 0.4443, 0.3504, 0.9172], ["Pr", 0.7467, 0.5871, 0.8712], ["O", 0.2912, 0.4244, 0.9008], ["O", 0.8252, 0.8344, 0.8784], ["Pr", 0.514, 0.4453, 0.8121], ["Pr", 0.7535, 0.9779, 0.7261], ["O", 0.9636, 0.9715, 0.6434], ["Al", 0.3014, 0.9896, 0.6553], ["Al", 0.4961, 0.814, 0.9499], ["O", 0.3534, 0.6888, 0.6438], ["O", 0.3071, 0.0373, 0.6915], ["Pr", 0.1823, 0.5057, 0.9315], ["Pr", 0.9332, 0.0776, 0.8652], ["Pr", 0.2054, 0.7948, 0.8508], ["Pr", 0.9907, 0.8659, 0.9213], ["Pr", 0.4378, 0.955, 0.7135], ["Pr", 0.0912, 0.3129, 0.7389], ["Pr", 0.9149, 0.7997, 0.8034], ["Pr", 0.1681, 0.0328, 0.7324], ["Al", 0.506, 0.8406, 0.6555], ["O", 0.1056, 0.0747, 0.8256], ["Pr", 0.9145, 0.4493, 0.815], ["O", 0.6416, 0.7933, 0.9599], ["Al", 0.2374, 0.5277, 0.7902], ["O", 0.3145, 0.1384, 0.64], ["O", 0.7265, 0.0663, 0.8823], ["O", 0.712, 0.3627, 0.9571], ["O", 0.53, 0.3834, 0.8637], ["O", 0.0891, 0.4764, 0.7692], ["O", 0.2044, 0.3494, 0.6451], ["O", 0.9613, 0.164, 0.7796], ["O", 0.2997, 0.4215, 0.71], ["O", 0.8936, 0.5791, 0.9104], ["O", 0.0061, 0.5309, 0.9622], ["Al", 0.0084, 0.1473, 0.9464], ["O", 0.2628, 0.3892, 0.8011], ["O", 0.6089, 0.4971, 0.6992], ["O", 0.1518, 0.844, 0.9573], ["O", 0.1779, 0.9018, 0.8927], ["O", 0.8137, 0.6569, 0.9601], ["O", 0.8189, 0.3985, 0.8645], ["O", 0.8549, 0.6677, 0.6405], ["O", 0.6823, 0.3902, 0.8135], ["O", 0.4549, 0.9703, 0.6462], ["O", 0.6764, 0.1495, 0.7144], ["Pr", 0.5036, 0.5569, 0.7392], ["O", 0.6535, 0.8506, 0.6402], ["Pr", 0.5918, 0.2055, 0.8528], ["Pr", 0.711, 0.7082, 0.6697], ["O", 0.1537, 0.8258, 0.6449], ["O", 0.8365, 0.1939, 0.6451], ["O", 0.9457, 0.6741, 0.8388], ["O", 0.3823, 0.6462, 0.77], ["Pr", 0.7243, 0.1802, 0.9249], ["Al", 0.6485, 0.6413, 0.9482], ["Al", 0.7963, 0.0827, 0.7964], ["O", 0.5043, 0.4931, 0.9616], ["O", 0.524, 0.1783, 0.9033], ["O", 0.3559, 0.1682, 0.9555], ["O", 0.4947, 0.6239, 0.8426], ["O", 0.9953, 0.0899, 0.7147], ["Pr", 0.5885, 0.8235, 0.8776], ["O", 0.666, 0.669, 0.789], ["Pr", 0.8206, 0.6123, 0.7356], ["O", 0.0184, 0.0965, 0.9114], ["Pr", 0.0119, 0.1684, 0.6661], ["Pr", 0.5713, 0.2053, 0.7751], ["Pr", 0.7913, 0.3294, 0.6782], ["O", 0.997, 0.9975, 0.9624], ["O", 0.1738, 0.8835, 0.8049], ["O", 0.3563, 1.0, 0.7546], ["O", 0.8557, 0.1459, 0.9601]]}, "definitions": "The barrier for holes is the channel's valence edge less the insulator's, and that for electrons is the insulator's conduction edge less the channel's. By our own rule, the glass's valence edge passes over one filled level for every 20 anions, which in oxides usually puts it 0.2 to 0.7 eV under the highest, and with nitrogen can put it further. Its conduction edge passes over up to as many empty levels that are spread over fewer than ten atoms.", "run_times": ["r²SCAN and HSE06 on the channel's crystal in our DFT code (4 atoms): 11 s on 16 vCPUs (Intel Xeon).", "melt, quench and vibrations of the glass with PET-MAD, 6 runs (100 atoms): 1,704 to 2,248 s each on 4 vCPUs (AMD EPYC).", "r²SCAN relaxation of the glass in our DFT code, 6 runs (100 atoms): 174 to 504 s each on 16 vCPUs (AMD EPYC).", "levels of the glass in our DFT code, once with HSE06 and twice with dielectric-dependent PBE0, 6 runs (100 atoms): 369 to 970 s each on 16 vCPUs (AMD EPYC, Intel Xeon).", "melt and quench of the insulator on the channel with PET-MAD, 10 runs (277 atoms): 796 to 1,995 s each on 16 vCPUs (AMD EPYC).", "r²SCAN relaxation of the stack in our DFT code, 10 runs (367 atoms): 469 to 1,145 s each on 16 vCPUs (Intel Xeon)."]}